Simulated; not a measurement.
{"formula": "Sc2WFe5B2", "space_group": "P4/mbm", "property": "electric field gradients and quadrupole couplings", "method": {"name": "r²SCAN", "program": "dft", "known_error": "In our tests on 74 crystals, none a known magnet or with a U, 83 quadrupole couplings lay typically 10% from the measured ones, but small ones can be far off, and in four salts with nearly degenerate d orbitals Fe's Mössbauer splittings were mostly 1.6 to 3 times too large."}, "notes": ["The gradients are for atoms at rest. Vzz is the tensor's principal value of largest size. A coupling is the size of eQVzz/h, for the isotope's tabulated quadrupole moment Q (Stone, IAEA, INDC(NDS)-0833, 2021). A site's number counts its element's sites in the structure's order.", "Spin–orbit coupling is left out, which can move the gradients at and beside W. In our tests it moved some heavy elements' by next to nothing, and Bi's in Bi₂Se₃ by over half.", "We haven't compared a gradient at W with measurement, so the known error doesn't cover it.", "The gradients are those of the magnetic state, whose order, uneven filling of the orbitals or slight distortion can give a site a gradient or an asymmetry that the structure's symmetry forbids. Where it makes a site's atoms differ, the largest is given. An NQR line leaves out the hyperfine field of that order, which would split it.", "The remaining notes are on the crystal's structure and ground state.", "r²SCAN puts the magnetic metals Cr, Fe and Co too low in energy beside many of their compounds, so one that has been made can seem unstable, most of all where that element is among its competing phases.", "r²SCAN can give a metal moments that are too large, or that the real one lacks, and can choose the wrong order."], "caution": "Some of these results are doubtful; see the notes after them.", "values": {"sites": {"Sc": {"Vzz_1e21_V_per_m2": 3.37, "asymmetry": 0.44, "isotope": "45Sc", "quadrupole_coupling_size_MHz": 17.9, "highest_NQR_line_MHz": 3.76}, "W": {"Vzz_1e21_V_per_m2": 3.96, "asymmetry": 0.0}, "Fe1": {"Vzz_1e21_V_per_m2": 1.1, "asymmetry": 0.88}, "Fe2": {"Vzz_1e21_V_per_m2": -4.69, "asymmetry": 0.1}, "B": {"Vzz_1e21_V_per_m2": -0.11, "asymmetry": 0.96, "Vzz_axis": "at right angles to c", "isotope": "11B", "quadrupole_coupling_size_MHz": 0.105, "highest_NQR_line_MHz": 0.06}}}, "structure": {"cell": {"a": 9.086, "c": 2.961}, "sites": [["Sc", "4g", 0.1751, 0.6751, 0], ["W", "2a", 0, 0, 0], ["Fe", "2c", 0, 0.5, 0.5], ["Fe", "8j", 0.0656, 0.2211, 0.5], ["B", "4g", 0.3815, 0.8815, 0]], "relaxed_in": "r²SCAN", "starting_structure": "a calculated one from the Alexandria database"}, "ground_state": {"method": "r²SCAN", "program": "dft", "energy_above_hull_meV_per_atom": 198, "magnetic_order": "antiferromagnetic"}, "notes_on_the_results": {"notes": ["By Löwdin's projections, B's p orbital along the axis of Vzz holds 1.01 electrons, and the two across it 0.98 each on average. These counts move charge from anions to cations, so they compare only between sites with like neighbours, and to about 0.03 electron. In our tests an imbalance of under 0.2 electron followed the gradient poorly.", "At Sc, W, Fe1 and Fe2, a coarser mesh of k-points may change the gradient by up to a quarter, or by 0.04 × 10²¹ V/m² where it is small.", "Where the asymmetry is near 1, Vzz's sign and axis say little."]}, "run_times": {"this_property": ["r²SCAN single point with electric field gradients, 2 runs (40 atoms, spin-polarised): 5.1 min (175 k-points) and 10 min (192 k-points) on 16 vCPUs (Intel Xeon).", "r²SCAN single point (40 atoms, 180 k-points, spin-polarised): 7.2 min on 16 vCPUs (Intel Xeon).", "Together these used 6.0 vCPU-hours."]}}